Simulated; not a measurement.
{"material": "amorphous SiO₂/largely crystalline HfO₂ with an oxide layer of 75% Ga and 25% Tl", "family": "dipole layers between amorphous silica and largely crystalline hafnia", "design": {"dopant": "Tl", "codopant": "Ga", "share": 75}, "added_cations_1e14_per_cm2": {"Ga": 5.44, "Tl": 1.81}, "method": "Learned potentials made this structure. NEP89 quenched the two films, and PET-MAD relaxed them, and then, with every mass set to 25 u, melted the middle of the stack at 5000 K, held it at 3200 K for 4.5 ps, cooled it to 1400 K in 9 ps and then to 100 K, and relaxed it. r²SCAN at 500 eV (PAW, Γ point, dipole correction) then relaxed it for up to 12 steps, towards 0.12 eV/Å. Atoms tagged 0 stayed where the potentials put them, and those tagged 2 moved as one body. The undoped stacks' and crystalline oxides' values were calculated beforehand in the DFT code, with the same PAW files. A threshold shift is the vacuum step of a blank, which is the same stack with a layer of HfO₂, less this stack's.", "check_against_measurements": "This method missed its check: for six elements, differences between mean shifts were 0.32 V off, where 0.25 was allowed and predicting no change gives 0.44. That supports a large change's direction, and not its size. The other quantities are unchecked. No measured shift was compared for Ga. No measured shift was compared for Tl.", "limits": "There is no silicon channel, gate metal or fixed charge, and the layer was put at the interface by hand. The potentials have no explicit long-range electrostatics. PET-MAD's energies favour large dipoles more than r²SCAN's do, so it probably exaggerates differences between layers. The slab's free faces can set its gap. The melt's height is fixed by an assumed volume for each oxide, which the added thickness mostly repeats.", "note": "This is one small glass. Its step scatters from glass to glass by 0.6 to 1.2 V, depending on the layer, so only the mean of many is a prediction. A state's shares are as the DFT code divides it among the atoms, and another division would give other shares.", "zero_of_the_shifts": "The blank only adds HfO₂ to HfO₂, which should shift nothing, yet its vacuum step lies 0.26 ± 0.05 V from that of the stack with no layer, for an unknown cause. So the zero of these shifts is unsure by about that much, and those from the blank were mostly more negative than the measured ones.", "threshold_shift_of_all_cells_V": {"mean": -0.435, "standard_error": 0.077, "cells": 125, "mean_from_the_stack_with_no_layer": -0.174}, "r2SCAN": {"vacuum_step_hafnia_less_silica_eV": -1.22, "slab_gap_eV": 3.56, "highest_filled_state_shares": {"O": 0.57, "Si": 0.04, "Hf": 0.0, "Tl": 0.39, "Ga": 0.01}, "lowest_empty_state_shares": {"O": 0.54, "Si": 0.02, "Hf": 0.11, "Tl": 0.02, "Ga": 0.32}, "threshold_shift_V": 0.336, "largest_force_left_eV_per_angstrom": 0.055, "dopants": {"Ga": {"effective_coordination_number": 3.65, "oxygen_bond_angstrom": 1.834, "share_of_its_oxygens_on_Si": 0.33, "share_of_its_oxygens_on_Hf": 0.61}, "Tl": {"effective_coordination_number": 3.53, "oxygen_bond_angstrom": 2.728, "share_of_its_oxygens_on_Si": 0.71, "share_of_its_oxygens_on_Hf": 0.29}}, "Si_O_Si_bridges": 43, "oxygens_on_one_Si": 9, "O_O_bonds": 0}, "structure_from_the_learned_potentials": {"cell_angstrom": [10.5, 10.5, 29.0], "elements": "O Si O O O O Si O O O Si O O Si O O Si Si Si O O Si O O O Si Si O Si O O O Si O O Si Si O O Si O Si O Si O O O O Si Si O O Si O O Si O O Si O O O O O O O Si O O O Si O O O Hf O O O O O Hf O O Hf O O Hf O O O Hf O O O Hf O O O Hf O Hf O O O O O O O O O O O Hf O O Hf Hf Hf O O Hf O O Hf Hf Hf Hf Hf Hf Hf O O O Hf Hf Hf O O O O O O Hf O O O O Tl Ga O Ga O O O Ga O Tl Ga O Ga Ga O", "tags": "010010001011001101110100101100110100100110001000000100100001011101101111112212221112112212212112212111222112122222112122222121222111111121111212111111111111111111", "positions_angstrom": [[7.891, 5.193, 6.499], [9.317, 1.85, 10.573], [6.822, 0.282, 8.228], [1.609, 0.13, 8.179], [1.975, 1.464, 10.407], [0.536, 1.276, 6.057], [8.693, 3.921, 7.163], [8.406, 7.182, 8.2], [3.355, 9.222, 12.276], [0.491, 7.145, 8.092], [8.825, 4.674, 10.284], [7.801, 1.781, 10.032], [2.058, 3.404, 5.549], [9.74, 7.282, 9.138], [1.305, 3.836, 17.338], [7.127, 8.972, 10.053], [4.563, 2.6, 8.437], [2.006, 9.552, 13.2], [0.954, 4.438, 15.797], [7.328, 4.843, 10.86], [5.439, 8.671, 7.932], [9.869, 9.451, 11.457], [3.94, 5.146, 5.41], [1.858, 6.798, 5.819], [9.646, 6.094, 10.282], [4.308, 0.776, 6.108], [5.994, 5.695, 11.292], [0.737, 9.182, 12.235], [6.03, 9.64, 9.082], [7.02, 7.79, 6.026], [5.973, 9.604, 12.338], [4.27, 1.143, 11.887], [7.302, 1.797, 8.494], [9.922, 8.684, 9.992], [4.41, 7.724, 5.664], [0.564, 7.515, 6.496], [7.088, 8.63, 11.639], [9.622, 7.086, 5.868], [4.414, 2.258, 5.36], [3.238, 2.178, 11.169], [9.636, 0.583, 11.512], [1.221, 1.483, 8.981], [6.127, 2.892, 8.535], [3.434, 6.524, 6.146], [5.029, 5.177, 12.421], [3.928, 3.719, 7.483], [5.436, 10.142, 5.751], [4.317, 1.161, 7.7], [8.194, 6.815, 6.619], [3.628, 3.622, 5.894], [8.135, 2.38, 7.21], [2.011, 8.415, 14.339], [0.884, 2.815, 6.478], [3.536, 6.479, 7.756], [10.146, 1.546, 9.22], [1.424, 10.497, 6.557], [8.848, 4.271, 8.723], [2.868, 0.084, 5.821], [5.616, 8.594, 6.315], [9.546, 3.402, 11.072], [0.703, 9.109, 6.238], [6.607, 7.121, 11.824], [2.76, 3.089, 12.385], [4.756, 9.965, 10.033], [10.112, 3.799, 6.389], [4.002, 2.864, 9.914], [3.713, 5.881, 9.222], [1.507, 2.741, 7.994], [5.19, 5.976, 9.821], [8.565, 8.85, 12.242], [4.57, 10.083, 11.653], [2.477, 5.498, 10.033], [8.315, 6.083, 18.06], [8.237, 8.882, 17.992], [10.079, 0.582, 22.111], [8.331, 9.966, 21.824], [8.33, 0.918, 17.914], [6.579, 9.644, 23.636], [8.33, 7.242, 21.632], [8.326, 1.993, 21.624], [10.034, 4.895, 18.278], [6.566, 4.542, 16.066], [3.48, 4.907, 16.087], [4.828, 8.496, 23.213], [10.038, 6.088, 19.996], [6.577, 0.851, 19.913], [1.328, 8.498, 23.216], [1.327, 4.72, 21.826], [4.809, 0.949, 17.919], [4.828, 9.967, 21.821], [8.328, 3.244, 23.21], [8.096, 2.165, 14.998], [8.329, 4.717, 21.824], [1.304, 6.08, 18.136], [8.33, 7.511, 19.517], [3.079, 1.951, 23.58], [3.083, 7.202, 23.589], [8.27, 3.575, 17.903], [6.578, 5.831, 22.115], [3.12, 0.853, 19.934], [10.038, 10.049, 18.021], [1.313, 0.74, 18.04], [4.826, 4.719, 21.825], [6.575, 7.203, 23.584], [6.577, 1.952, 23.578], [3.11, 6.097, 19.968], [2.952, 3.354, 19.461], [4.824, 7.244, 21.629], [6.581, 8.604, 19.855], [4.826, 1.993, 21.624], [10.075, 1.95, 23.583], [1.328, 9.968, 21.823], [3.078, 0.582, 22.109], [1.325, 7.246, 21.634], [2.975, 8.624, 19.582], [8.328, 2.201, 19.491], [8.33, 8.496, 23.215], [3.097, 4.924, 18.125], [3.077, 9.644, 23.636], [1.325, 1.995, 21.626], [4.827, 3.244, 23.21], [10.08, 9.642, 23.64], [10.076, 7.2, 23.592], [1.334, 7.468, 19.545], [10.078, 5.834, 22.118], [1.326, 2.082, 19.518], [1.326, 3.246, 23.212], [6.58, 0.58, 22.108], [3.077, 5.834, 22.117], [6.574, 9.996, 18.323], [10.169, 8.608, 19.542], [4.892, 3.573, 17.87], [10.014, 0.841, 19.93], [6.569, 4.879, 18.34], [4.812, 7.509, 19.53], [4.791, 2.244, 19.484], [6.577, 4.392, 23.638], [6.593, 6.105, 19.992], [9.739, 10.127, 16.057], [2.008, 0.571, 13.68], [4.877, 6.111, 18.077], [10.077, 4.391, 23.64], [3.084, 10.052, 18.061], [3.076, 4.392, 23.64], [6.563, 3.375, 19.747], [4.891, 8.901, 18.026], [9.797, 4.568, 16.077], [2.141, 5.557, 12.441], [1.42, 7.748, 15.858], [1.216, 6.019, 15.448], [2.591, 2.237, 14.041], [3.395, 10.128, 16.113], [1.347, 3.378, 14.692], [4.295, 2.224, 15.068], [4.872, 3.778, 15.93], [1.345, 8.648, 17.452], [4.848, 6.824, 14.333], [8.202, 3.637, 15.963], [10.176, 3.347, 19.555], [4.848, 0.65, 15.936], [8.254, 0.612, 15.852], [6.527, 10.424, 16.122]]}, "structure_after_r2SCAN": {"cell_angstrom": [10.5, 10.5, 29.0], "elements": "O Si O O O O Si O O O Si O O Si O O Si Si Si O O Si O O O Si Si O Si O O O Si O O Si Si O O Si O Si O Si O O O O Si Si O O Si O O Si O O Si O O O O O O O Si O O O Si O O O Hf O O O O O Hf O O Hf O O Hf O O O Hf O O O Hf O O O Hf O Hf O O O O O O O O O O O Hf O O Hf Hf Hf O O Hf O O Hf Hf Hf Hf Hf Hf Hf O O O Hf Hf Hf O O O O O O Hf O O O O Tl Ga O Ga O O O Ga O Tl Ga O Ga Ga O", "tags": "010010001011001101110100101100110100100110001000000100100001011101101111112212221112112212212112212111222112122222112122222121222111111121111212111111111111111111", "positions_angstrom": [[7.891, 5.193, 6.499], [9.308, 1.848, 10.578], [6.822, 0.282, 8.228], [1.609, 0.13, 8.179], [1.982, 1.445, 10.397], [0.536, 1.276, 6.057], [8.693, 3.921, 7.163], [8.406, 7.182, 8.2], [3.335, 9.188, 12.24], [0.491, 7.145, 8.092], [8.833, 4.677, 10.282], [7.797, 1.79, 10.03], [2.058, 3.404, 5.549], [9.74, 7.282, 9.138], [0.949, 3.701, 17.029], [7.103, 8.952, 10.058], [4.563, 2.6, 8.437], [1.935, 9.457, 13.104], [0.568, 4.318, 15.51], [7.337, 4.858, 10.855], [5.439, 8.671, 7.932], [9.815, 9.432, 11.412], [3.94, 5.146, 5.41], [1.858, 6.798, 5.819], [9.656, 6.097, 10.282], [4.308, 0.776, 6.108], [5.978, 5.663, 11.283], [0.71, 9.092, 12.096], [6.03, 9.64, 9.082], [7.02, 7.79, 6.026], [5.948, 9.604, 12.338], [4.238, 1.127, 11.906], [7.302, 1.797, 8.494], [9.852, 8.708, 9.935], [4.41, 7.724, 5.664], [0.564, 7.515, 6.496], [7.046, 8.611, 11.642], [9.622, 7.086, 5.868], [4.414, 2.258, 5.36], [3.234, 2.166, 11.157], [9.597, 0.561, 11.505], [1.221, 1.483, 8.981], [6.127, 2.892, 8.535], [3.434, 6.524, 6.146], [5.037, 5.104, 12.414], [3.928, 3.719, 7.483], [5.436, 10.142, 5.751], [4.317, 1.161, 7.7], [8.194, 6.815, 6.619], [3.628, 3.622, 5.894], [8.135, 2.38, 7.21], [1.89, 8.278, 14.202], [0.884, 2.815, 6.478], [3.536, 6.479, 7.756], [10.146, 1.55, 9.229], [1.424, 10.497, 6.557], [8.848, 4.271, 8.723], [2.868, 0.084, 5.821], [5.616, 8.594, 6.315], [9.537, 3.399, 11.076], [0.703, 9.109, 6.238], [6.535, 7.112, 11.826], [2.715, 3.09, 12.342], [4.756, 9.986, 10.027], [10.112, 3.799, 6.389], [4.014, 2.848, 9.917], [3.691, 5.836, 9.203], [1.507, 2.741, 7.994], [5.159, 5.936, 9.824], [8.534, 8.816, 12.227], [4.546, 10.074, 11.645], [2.449, 5.416, 9.986], [7.987, 5.878, 17.835], [7.913, 8.672, 17.788], [9.748, 0.35, 21.887], [8.001, 9.734, 21.6], [8.004, 0.709, 17.687], [6.249, 9.412, 23.412], [8.0, 7.01, 21.408], [7.996, 1.761, 21.4], [9.709, 4.687, 18.032], [6.254, 4.39, 15.846], [3.167, 4.767, 15.844], [4.498, 8.265, 22.989], [9.717, 5.854, 19.762], [6.259, 0.634, 19.697], [0.997, 8.266, 22.992], [0.997, 4.488, 21.602], [4.51, 0.753, 17.719], [4.498, 9.735, 21.597], [7.997, 3.012, 22.986], [7.748, 1.949, 14.806], [7.999, 4.486, 21.6], [0.973, 5.905, 17.886], [8.004, 7.292, 19.296], [2.749, 1.719, 23.356], [2.753, 6.971, 23.365], [7.945, 3.366, 17.669], [6.248, 5.599, 21.891], [2.798, 0.635, 19.712], [9.718, 9.828, 17.805], [0.978, 0.535, 17.826], [4.496, 4.487, 21.601], [6.245, 6.971, 23.36], [6.247, 1.72, 23.354], [2.774, 5.863, 19.731], [2.594, 3.125, 19.165], [4.494, 7.012, 21.405], [6.251, 8.381, 19.636], [4.496, 1.761, 21.4], [9.744, 1.718, 23.359], [0.997, 9.736, 21.599], [2.748, 0.35, 21.885], [0.995, 7.014, 21.41], [2.643, 8.406, 19.381], [8.002, 1.985, 19.26], [7.999, 8.264, 22.991], [2.751, 4.725, 17.867], [2.747, 9.412, 23.412], [0.994, 1.763, 21.402], [4.496, 3.012, 22.986], [9.75, 9.411, 23.416], [9.745, 6.969, 23.368], [1.008, 7.25, 19.331], [9.747, 5.602, 21.894], [0.992, 1.848, 19.315], [0.996, 3.014, 22.988], [6.25, 0.349, 21.884], [2.747, 5.602, 21.893], [6.244, 9.777, 18.115], [9.846, 8.387, 19.324], [4.569, 3.382, 17.642], [9.677, 0.614, 19.707], [6.246, 4.674, 18.122], [4.479, 7.292, 19.31], [4.463, 2.046, 19.261], [6.247, 4.16, 23.414], [6.268, 5.883, 19.773], [9.406, 9.896, 15.843], [1.844, 0.479, 13.553], [4.556, 5.91, 17.854], [9.747, 4.159, 23.416], [2.752, 9.849, 17.863], [2.746, 4.16, 23.416], [6.239, 3.16, 19.52], [4.552, 8.696, 17.822], [9.422, 4.415, 15.808], [2.237, 5.59, 12.416], [1.126, 7.599, 15.639], [0.822, 5.901, 15.189], [2.331, 2.168, 13.905], [3.082, 9.973, 15.931], [0.983, 3.263, 14.406], [4.005, 2.075, 14.921], [4.566, 3.646, 15.713], [1.033, 8.467, 17.246], [4.909, 6.725, 14.366], [7.86, 3.447, 15.723], [9.868, 3.123, 19.286], [4.535, 0.485, 15.754], [7.922, 0.392, 15.649], [6.196, 10.212, 15.918]]}, "run_times": ["melt and quench of 2 cells with the learned potential PET-MAD, 64 runs (162 atoms): 3,101 to 7,456 s each on 4 vCPUs (AMD EPYC, Intel Xeon).", "r²SCAN relaxation, 126 runs (162 atoms): 112 to 1,014 s each on 16 vCPUs (AMD EPYC, Intel Xeon).", "HSE06 single point, 4 runs (162 atoms): 435 to 557 s each on 16 vCPUs (AMD EPYC)."]}